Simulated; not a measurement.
{"formula": "YFeSn3", "space_group": "Cmmm", "property": "magnetic ground state among collinear orders", "method": {"name": "r²SCAN", "program": "dft", "known_error": "On metals of V to Ni other than oxides and halides in our tests, it told rightly whether a magnet has a net moment or is an antiferromagnet in 82 of 96, made strong magnets' net moments 14% too large on average, and gave moments to 13 of 22 that have no magnetic order. Its competing phases and elements may have used any of our builds. Put on one zero, their energies agreed within 0.13 meV per atom in nine of ten, but about one magnetic run in fifty ended in another state."}, "notes": ["The moments are spins alone, and a site's is that within a sphere whose radius is about 0.4 of its atom's shortest bond.", "The values with spin–orbit coupling rest on a further run, with no atom moved and the spins started along c. All the others leave it out.", "r²SCAN puts the magnetic metals Cr, Fe and Co too low in energy beside many of their compounds, so one that has been made can seem unstable, most of all where that element is among its competing phases. r²SCAN puts grey tin, the reference for Sn, about 0.1 eV per atom too far below white tin, the metal (against the real difference in Mehl et al., arXiv:2010.07168). So a metal's formation energy can be about 0.1 eV too high for each Sn atom, as our fit to measured intermetallics also finds, with a wide scatter. That changes its energy above the hull only where elemental Sn is a competing phase.", "Plain r²SCAN's moments in the antiferromagnetic metals that we tested were about right where the measured ones are large, but 1 to 2 μB too high where those are about 2 μB or less. Plain r²SCAN also gives moments, small or large, to many metals that have no magnetic order."], "caution": "Some of these results are doubtful; see the notes after them.", "structure": {"cell": {"a": 4.497, "b": 24.075, "c": 4.453}, "sites": [["Y", "4i", 0, 0.1681, 0], ["Fe", "4j", 0, 0.3889, 0.5], ["Sn", "4i", 0, 0.4395, 0], ["Sn", "4j", 0, 0.061, 0.5], ["Sn", "4j", 0, 0.2863, 0.5]], "relaxed_in": "r²SCAN", "starting_structure": "a guess, made by putting other elements into a known structure and scaling its cell"}, "values": {"magnetic_order": "antiferromagnetic", "kind_of_order_is_decided_in_this_method": true, "net_moment_μB_per_formula_unit": 0.0, "site_moments_μB": {"Fe": [2.26, -2.26]}, "with_spin_orbit": {"sizes_of_spin_moments_μB": {"Fe": 2.25}}, "without_it_on_the_same_k_points": {"sizes_of_spin_moments_μB": {"Fe": 2.25}}, "list_of_orders": [{"order": "spins opposed in all of the Fe–Fe pairs at 4.44 Å, none at 4.51 Å, none at 5.29 Å and all at 7.08 Å", "energy_meV_per_magnetic_atom": -24}, {"order": "the ground state's order (spins opposed in none of the Fe–Fe pairs at 4.44 Å, all at 4.51 Å, none at 5.29 Å and half at 7.08 Å)", "energy_meV_per_magnetic_atom": -24}, {"order": "spins opposed in all of the Fe–Fe pairs at 4.44 Å, none at 4.51 Å, none at 5.29 Å and none at 7.08 Å", "energy_meV_per_magnetic_atom": -15.1}, {"order": "spins opposed in none of the Fe–Fe pairs at 4.44 Å, all at 4.51 Å, all at 5.29 Å and half at 7.08 Å", "energy_meV_per_magnetic_atom": -9.4}, {"order": "parallel spins", "energy_meV_per_magnetic_atom": 0}]}, "ground_state": {"method": "r²SCAN", "program": "dft", "energy_above_hull_meV_per_atom": 169}, "notes_on_the_results": {"notes": ["By their coarse meshes of k-points, the list's energies can be several meV off.", "Spins are parallel out to 4.45 Å, and opposed in all of the Fe–Fe pairs at 4.50 Å and in none at 5.35 Å. The spins form alternating (112) layers, 2.0 Å apart.", "This is the lowest state found from 18 collinear starts. The list's distances and energies, per Fe, are from rougher runs with fewer k-points, on the structure relaxed from parallel spins. With the two compared states relaxed and with the full k-points, this state lies 35 meV per Fe below parallel spins. The order that is lowest in the list has no final run to set against this one, so the pattern of the opposed spins is in doubt. The list leaves out further states, from −9.1 up.", "In its magnetic order, a distortion shifts atoms by up to 0.02 Å, which is averaged out in the structure that is given."]}}